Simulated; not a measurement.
{"formula": "Pd8InP2", "space_group": "C2/m", "property": "electric field gradients and quadrupole couplings", "method": {"name": "r²SCAN", "program": "dft", "known_error": "In our tests on 74 crystals, 83 quadrupole couplings of various elements lay typically 10% from the measured ones, and within 25% four times in five, though small ones can be far off."}, "notes": ["The gradients are for atoms at rest. Vzz is the tensor's principal value of largest size. A coupling is the size of eQVzz/h, for the isotope's tabulated quadrupole moment Q (Stone, IAEA, INDC(NDS)-0833, 2021). A site's number counts its element's sites in the structure's order.", "Spin–orbit coupling is left out, which can move the gradients at and beside In. In our tests it moved some heavy elements' by next to nothing, and Bi's in Bi₂Se₃ by over half."], "caution": "Some of these results are doubtful; see the notes after them.", "values": {"sites": {"Pd1": {"Vzz_1e21_V_per_m2": null}, "Pd2": {"Vzz_1e21_V_per_m2": null}, "Pd3": {"Vzz_1e21_V_per_m2": null}, "In": {"Vzz_1e21_V_per_m2": 3.56, "asymmetry": 0.79, "Vzz_axis": "at 90° to its shortest bond (to Pd)", "isotope": "115In", "quadrupole_coupling_size_MHz": 66.4, "highest_NQR_line_MHz": 10.5}, "P": {"Vzz_1e21_V_per_m2": -1.81, "asymmetry": 0.46}}}, "structure": {"cell": {"a": 7.373, "b": 10.762, "c": 4.384, "beta": 104.31}, "sites": [["Pd", "4g", 0, 0.2509, 0], ["Pd", "4i", 0.3836, 0, 0.1926], ["Pd", "8j", 0.1945, 0.1314, 0.5888], ["In", "2a", 0, 0, 0], ["P", "4h", 0, 0.3228, 0.5]], "relaxed_in": "r²SCAN", "starting_structure": "a calculated one from the Alexandria database"}, "ground_state": {"method": "r²SCAN", "program": "dft", "energy_above_hull_meV_per_atom": 42, "magnetic_order": "none"}, "notes_on_the_results": {"notes": ["In 10²¹ V/m², Vzz comes out as −2.87 (asymmetry 0.10) at Pd1, −6.33 (asymmetry 0.62) at Pd2 and +2.53 (asymmetry 0.63) at Pd3. That isn't given as a value, since it's what is left of large parts that cancel, on which our codes have disagreed.", "By Löwdin's projections, In's p orbital along the axis of Vzz holds 0.72 electrons, and the two across it 0.73 each on average. These counts move charge from anions to cations, so they compare only between sites with like neighbours, and to about 0.03 electron. In our tests an imbalance of under 0.2 electron followed the gradient poorly.", "At P, a coarser mesh of k-points may change the gradient by up to a quarter, or by 0.04 × 10²¹ V/m² where it is small."]}, "run_times": {"this_property": ["r²SCAN single point with electric field gradients, 2 runs (11 atoms): 11 s (588 k-points) and 24 s (1,296 k-points) on 16 vCPUs (AMD EPYC).", "r²SCAN single point (11 atoms, 588 k-points): 19 s on 16 vCPUs (AMD EPYC).", "Together these used 14 vCPU-minutes."]}}